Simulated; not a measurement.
{"formula": "VRuRhPt", "space_group": "Pmmm", "property": "orbital make-up of the electronic states", "method": {"name": "r²SCAN, with Löwdin's projections of the states", "program": "our DFT code", "known_error": "In our tests on 61 crystals, our DFT code and VASP agreed within 0.05 eV on a centre and 1 point on a share nine times in ten, but another choice of orbitals often changes a share by 10 to 60% of itself, and typically moves a centre by 0.1 eV, or by 0.3 for an early metal's d and 0.7 for a metal's p."}, "notes": ["Our DFT code projects the states on free atoms' orbitals, made orthogonal by Löwdin's method, and our own script averages over energy, so counts and shares are approximate.", "A shell's centre is the mean energy of the middle 80% of its filled states, over all its element's atoms, and its marks are the means around their 10% and 90% points. Its count includes its share of the bonds, so a formally empty shell has one too.", "Energies are from the Fermi level, and states are counted down to −12 eV, or −17 for V 3d. A shell may have gaps between its marks, so its centre is a mean and needn't be a level. Weight in a distant band can pull a mark far out, and the centre too.", "Densities of states are of both spins, and are converged to about 5%, except beside narrow peaks and in dips. Those at the Fermi level are averaged over about 0.1 eV, so beside a steep edge they take in its tail.", "The rest of the states lies in shells that aren't named, such as most elements' outer s, or in no orbital, as between the atoms. Most metals' empty p shells aren't projected on, so their neighbours' counts and shares take in part of that weight.", "These states are calculated without spin–orbit coupling, which would split Pt 5d."], "values": {"filled_shells": {"V 3d": {"electrons_per_atom": 3.8, "centre_eV": -2.45, "lower_mark_eV": -5.5, "upper_mark_eV": -0.6}, "Ru 4d": {"electrons_per_atom": 7.3, "centre_eV": -2.82, "lower_mark_eV": -5.7, "upper_mark_eV": -0.7}, "Rh 4d": {"electrons_per_atom": 8.2, "centre_eV": -3.28, "lower_mark_eV": -5.8, "upper_mark_eV": -1.1}, "Pt 5d": {"electrons_per_atom": 8.8, "centre_eV": -4.46, "lower_mark_eV": -6.1, "upper_mark_eV": -1.7}}, "states_at_the_fermi_level_per_eV_per_atom": 0.48, "mean_states_per_eV_per_atom_in_ranges_from_the_fermi_level": {"−1.5 to 0 eV": 0.95, "−0.3 to 0 eV": 0.57, "0 to 0.3 eV": 0.53, "0 to 1.5 eV": 1.29}, "shares_at_the_fermi_level_percent": {"Ru 4d": 31, "V 3d": 25, "Rh 4d": 23, "Pt 5d": 12, "the rest": 8}, "states_at_the_fermi_level_per_eV_per_atom_of_its_element": {"V 3d": 0.48, "Ru 4d": 0.6, "Rh 4d": 0.44, "Pt 5d": 0.24}}, "structure": {"cell": {"a": 3.751, "b": 3.779, "c": 3.881}, "sites": [["V", "1a", 0, 0, 0], ["Ru", "1f", 0.5, 0.5, 0], ["Rh", "1d", 0.5, 0, 0.5], ["Pt", "1g", 0, 0.5, 0.5]], "relaxed_in": "r²SCAN", "starting_structure": "a calculated one from the Alexandria database"}, "ground_state": {"method": "r²SCAN", "program": "our DFT code", "energy_above_hull_meV_per_atom": 4, "magnetic_order": "none"}, "notes_on_the_results": {"notes": ["Within 1.5 eV of the Fermi level the density of states, per eV and atom and averaged over about 0.1 eV, is highest (1.78) at +0.95 eV. Within 1.5 eV of the Fermi level it is lowest (0.48) at +0.05 eV."]}, "run_times": {"this_property": ["Our DFT code, r²SCAN single point with density of states (4 atoms, 810 k-points, 5,202-point k-mesh for the density of states): 37 s on 4 vCPUs (AMD EPYC)."]}}